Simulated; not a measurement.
{"formula": "BaWN3", "space_group": "P1", "property": "Bader charges", "method": {"name": "r²SCAN, with Bader's analysis of the density", "program": "our DFT code", "known_error": "In our tests on over 100 crystals, our DFT code's and VASP's mean charges of an element differed by 0.01 e in the median, and by about 0.3 e at most, in perchlorates, where our DFT code's match a calculation with all the electrons."}, "notes": ["Sites are numbered by element in the order of the structure's list, and are given only where an element's atoms differ by 0.05 e or more.", "A Bader charge is not an oxidation state: in a salt it's usually smaller, and in an alloy it also counts how the atoms share the space.", "Our own script averages the atoms' charges, and gives any maximum of the density on a bond between two like atoms of a non-metal or metalloid to those atoms.", "The values leave out spin–orbit coupling.", "The remaining notes are on the crystal's structure and ground state.", "The gap in r²SCAN is typically 20 to 30% too narrow, by our tests."], "caution": "The crystal's structure or ground state is in some doubt; see the notes after the results.", "values": {"mean_charges_e": {"Ba": 1.5, "W": 2.44, "N": -1.31}, "charges_of_unlike_sites_e": {"W1": 2.39, "W2": 2.49, "N1": -1.44, "N2": -1.45, "N3": -1.48, "N4": -1.43, "N5": -1.0, "N6": -1.07}, "mean_basin_volumes_Å3": {"Ba": 22.9, "W": 11.8, "N": 14.4}}, "structure": {"cell": {"a": 3.722, "b": 6.61, "c": 6.881, "alpha": 111.93, "beta": 95.76, "gamma": 91.08}, "sites": [["Ba", "1a", 0, 0, 0], ["Ba", "1a", 0.0499, 0.5378, 0.4755], ["W", "1a", 0.4686, 0.5105, 0.9917], ["W", "1a", 0.5409, 0.0359, 0.4859], ["N", "1a", 0.0641, 0.0992, 0.4343], ["N", "1a", 0.505, 0.3424, 0.1423], ["N", "1a", 0.5158, 0.8004, 0.1824], ["N", "1a", 0.5461, 0.8783, 0.6452], ["N", "1a", 0.6443, 0.3697, 0.6987], ["N", "1a", 0.942, 0.4842, 0.8613]], "relaxed_in": "r²SCAN", "starting_structure": "a calculated one from the Alexandria database"}, "ground_state": {"method": "r²SCAN", "program": "our DFT code", "energy_above_hull_meV_per_atom": 45, "magnetic_order": "none"}, "notes_on_the_results": {"notes": ["The remaining notes are on the crystal's structure and ground state.", "Another structure of this formula, one from the Materials Project in space group P2_1/c, lies 8 meV per atom below the crystal."]}, "run_times": {"this_property": ["Our DFT code, r²SCAN single point with Bader charges (10 atoms, 250 k-points): 18 s on 16 vCPUs (Intel Xeon)."]}}